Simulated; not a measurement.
{"material": "amorphous SiO₂/largely crystalline HfO₂ with an oxide layer of 50% Dy and 50% La, at 3.6×10¹⁴ cations/cm²", "family": "thinner and thicker dipole layers between amorphous silica and largely crystalline hafnia", "design": {"dopant": "La", "codopant": "Dy", "share": 50, "cations": 4}, "added_cations_1e14_per_cm2": {"Dy": 1.81, "La": 1.81}, "method": "Learned potentials made this structure. NEP89 quenched the two films, and PET-MAD relaxed them, and then, with every mass set to 25 u, melted the middle of the stack at 5000 K, held it at 3200 K for 4.5 ps, cooled it to 1400 K in 9 ps and then to 100 K, and relaxed it. r²SCAN in our DFT code at 500 eV (PAW, Γ point, dipole correction) then relaxed it for up to 12 steps, towards 0.12 eV/Å. Atoms tagged 0 stayed where the potentials put them, and those tagged 2 moved as one body. The undoped stacks' and crystalline oxides' values were calculated beforehand in our DFT code, with the same PAW files. A threshold shift is the vacuum step of a blank, which is the same stack with a layer of HfO₂, less this stack's. The learned potential is poor for open 4f shells, so it melted Y in place of Dy, and only the DFT relaxation tells the two apart. There Dy is trivalent, with its 4f electrons held in the core, so their levels are left out of the gap. The blank's layer has as many cations as this one. What HSE06 adds to the blank is taken from a blank with eight. No cell was tested for whether bonds still join the silica to the hafnia.", "check_against_measurements": "At this dose the method failed its check. With La, Al and Y, mean shifts from the blank were 0.165 V off, where predicting no shift gives 0.166, though the three came out in the measured order. From the stack with no layer, which wasn't the check's zero, they were 0.05 V off. The measured values were interpolated or scaled from other doses, and the other elements and quantities are unchecked at this one. Measured with Dy alone, in other stacks: about −0.25 V from a 1 nm cap, of which an unknown share reached the interface (Van Elshocht et al., Journal of Vacuum Science and Technology B 27, 209, 2009). Measured with La alone, in other stacks: −55 mV for each 10¹⁴/cm² (Suarez-Segovia et al., IEEE Electron Device Letters), and −0.35 V from a cap of unknown dose (Sato et al., VLSI Symposium 2008).", "limits": "There is no silicon channel, gate metal or fixed charge, and the layer was put at the interface by hand. The potentials have no explicit long-range electrostatics. PET-MAD's energies favour large dipoles more than r²SCAN's do, so it probably exaggerates differences between layers. The slab's free faces can set its gap. The melt's height is fixed by an assumed volume for each oxide, which the added thickness mostly repeats.", "note": "This is one small glass. Its step scatters from glass to glass by 0.6 to 1.2 V, depending on the layer, so only the mean of many is a prediction. A state's shares are as our DFT code divides it among the atoms, and another division would give other shares.", "caution": "Some of these results are doubtful; see the notes after them.", "zero_of_the_shifts": "The blank only adds HfO₂ to HfO₂, which should shift nothing, yet its vacuum step lies 0.21 ± 0.05 V from that of the stack with no layer, for an unknown cause. So the zero of these shifts is unsure by about that much, and those from the blank were mostly more negative than the measured ones.", "threshold_shift_of_all_cells_V": {"mean": -0.312, "standard_error": 0.072, "cells": 128, "mean_from_the_stack_with_no_layer": -0.099}, "r2SCAN": {"vacuum_step_hafnia_less_silica_eV": 1.318, "slab_gap_eV": 2.572, "highest_filled_state_shares": {"O": 0.95, "Si": 0.0, "Hf": 0.05, "Dy": 0.0, "La": 0.0}, "lowest_empty_state_shares": {"O": 0.66, "Si": 0.29, "Hf": 0.0, "Dy": 0.0, "La": 0.04}, "threshold_shift_V": -2.828, "largest_force_left_eV_per_angstrom": 0.111, "dopants": {"Dy": {"effective_coordination_number": 4.99, "oxygen_bond_angstrom": 2.25, "share_of_its_oxygens_on_Si": 0.36, "share_of_its_oxygens_on_Hf": 0.82}, "La": {"effective_coordination_number": 3.22, "oxygen_bond_angstrom": 2.25, "share_of_its_oxygens_on_Si": 0.5, "share_of_its_oxygens_on_Hf": 0.5}}, "Si_O_Si_bridges": 44, "oxygens_on_one_Si": 8, "O_O_bonds": 0}, "structure_from_the_learned_potentials": {"cell_angstrom": [10.5, 10.5, 28.0], "elements": "O O O O O O Si O Si Si Si O O O O O Si Si Si O O O O O O Si Si Si O O O Si O O O O Si O O O O Si O O O O Si Si O O Si Si O O Si O O O O O Si Si Si Si O O O Si O O O Si O O Hf O O Hf O Hf O O O Hf O Hf O O O O Hf O Hf Hf Hf Hf O O O O O O Hf O O O Hf O Hf O O O O Hf O O Hf Hf O O O Hf O O Hf O Hf O O O Hf Hf O O O Hf Hf O O O O Hf O O Dy Dy La O La O O O O O", "tags": "1011100110110100010100100110001000010111100100001000111100111110010101012111221222212211122121112112112221111211222212122112211221112212211122211111111111", "positions_angstrom": [[8.062, 2.734, 9.768], [5.072, 6.774, 6.576], [5.233, 6.701, 10.164], [7.462, 4.169, 11.607], [2.38, 8.174, 11.482], [7.881, 7.636, 6.239], [1.552, 8.604, 6.581], [7.538, 8.0, 10.798], [4.244, 5.441, 9.92], [4.148, 9.952, 6.414], [9.799, 9.328, 13.11], [3.09, 5.672, 11.042], [2.979, 3.093, 6.483], [7.445, 4.215, 14.674], [3.766, 5.393, 8.306], [9.77, 1.144, 8.67], [4.413, 2.364, 6.715], [5.621, 7.202, 14.013], [8.202, 1.289, 9.074], [5.065, 4.1, 10.379], [1.189, 4.68, 8.065], [5.832, 3.13, 6.407], [0.43, 10.491, 13.161], [2.469, 7.542, 7.446], [9.342, 5.638, 5.518], [2.995, 6.834, 12.246], [4.734, 0.555, 11.782], [9.357, 4.074, 5.964], [6.7, 7.83, 8.43], [0.802, 9.751, 7.445], [0.808, 6.878, 9.91], [0.252, 5.694, 8.926], [4.373, 0.968, 5.866], [9.897, 6.681, 7.926], [2.63, 5.498, 5.983], [7.49, 5.589, 9.483], [3.447, 0.871, 8.868], [8.367, 9.918, 12.458], [0.696, 9.728, 10.012], [5.699, 1.913, 11.68], [2.006, 6.375, 13.41], [7.42, 2.819, 6.686], [1.883, 1.278, 8.684], [3.373, 10.099, 16.67], [0.444, 3.66, 5.876], [4.423, 2.023, 8.303], [1.805, 4.212, 6.608], [0.62, 0.262, 8.684], [5.839, 9.855, 11.58], [3.784, 10.035, 8.006], [9.432, 7.019, 6.385], [6.34, 7.835, 6.853], [7.107, 6.988, 13.461], [9.833, 4.712, 9.956], [6.76, 7.009, 9.783], [4.448, 7.197, 12.87], [8.34, 2.939, 5.278], [7.462, 1.465, 7.62], [5.346, 5.846, 14.967], [3.711, 0.684, 10.459], [5.877, 3.516, 11.677], [8.239, 4.308, 10.12], [5.84, 4.326, 14.569], [3.541, 6.37, 7.031], [8.438, 3.956, 7.362], [7.75, 0.042, 9.946], [2.795, 9.296, 5.708], [7.37, 9.568, 11.212], [5.598, 9.187, 6.288], [10.284, 8.187, 12.003], [0.24, 7.899, 5.842], [0.912, 8.255, 10.799], [7.72, 3.2, 20.703], [7.108, 1.426, 15.212], [10.031, 5.038, 17.279], [8.766, 6.798, 16.798], [7.72, 10.201, 20.704], [3.882, 1.446, 21.201], [1.316, 8.465, 15.285], [1.216, 6.695, 22.296], [7.764, 1.448, 22.661], [10.248, 6.697, 20.902], [10.248, 3.197, 20.904], [7.142, 2.775, 16.662], [2.511, 4.946, 22.672], [1.217, 3.195, 22.296], [3.606, 6.899, 16.537], [5.458, 8.482, 15.0], [6.698, 1.531, 18.057], [7.764, 4.947, 22.659], [6.471, 3.194, 22.29], [0.788, 6.715, 17.188], [9.134, 4.946, 21.188], [1.96, 6.437, 15.475], [4.862, 5.286, 17.165], [7.659, 10.36, 18.602], [0.07, 1.445, 22.716], [2.228, 2.229, 13.656], [3.779, 8.768, 18.96], [5.324, 1.444, 22.722], [9.104, 1.202, 19.086], [1.056, 1.49, 15.852], [1.217, 10.194, 22.296], [0.07, 4.946, 22.718], [2.47, 6.699, 20.715], [6.784, 4.752, 17.594], [1.216, 3.341, 15.005], [9.103, 5.208, 19.02], [2.509, 10.313, 18.559], [10.246, 10.195, 20.905], [8.937, 10.243, 16.834], [3.71, 1.479, 18.995], [4.995, 10.195, 20.909], [6.471, 6.694, 22.29], [2.511, 1.449, 22.673], [5.324, 8.444, 22.721], [4.659, 8.554, 17.126], [9.134, 1.446, 21.189], [6.438, 9.454, 17.24], [2.469, 3.2, 20.713], [7.721, 6.699, 20.703], [7.658, 6.61, 18.519], [3.834, 4.615, 18.732], [2.512, 8.448, 22.67], [3.883, 8.445, 21.199], [8.569, 8.425, 18.986], [10.25, 8.422, 16.593], [5.324, 4.945, 22.721], [7.763, 8.447, 22.658], [1.225, 1.486, 18.776], [10.253, 1.3, 17.452], [2.51, 3.074, 18.718], [0.07, 8.444, 22.718], [4.995, 3.195, 20.909], [5.721, 6.963, 18.001], [6.471, 10.194, 22.291], [9.134, 8.445, 21.188], [0.739, 9.725, 17.752], [10.429, 3.443, 13.272], [2.707, 4.542, 15.526], [4.995, 6.694, 20.907], [3.882, 4.945, 21.2], [2.469, 10.201, 20.714], [5.262, 3.546, 15.878], [7.302, 9.888, 15.232], [2.339, 0.018, 14.671], [0.919, 2.011, 12.017], [5.284, 4.046, 13.077], [8.941, 5.505, 13.606], [1.102, 3.796, 17.481], [3.876, 0.233, 13.068], [9.304, 8.768, 14.558], [0.099, 5.188, 15.23], [9.203, 3.047, 16.806]]}, "structure_after_r2SCAN": {"cell_angstrom": [10.5, 10.5, 28.0], "elements": "O O O O O O Si O Si Si Si O O O O O Si Si Si O O O O O O Si Si Si O O O Si O O O O Si O O O O Si O O O O Si Si O O Si Si O O Si O O O O O Si Si Si Si O O O Si O O O Si O O Hf O O Hf O Hf O O O Hf O Hf O O O O Hf O Hf Hf Hf Hf O O O O O O Hf O O O Hf O Hf O O O O Hf O O Hf Hf O O O Hf O O Hf O Hf O O O Hf Hf O O O Hf Hf O O O O Hf O O Dy Dy La O La O O O O O", "tags": "1011100110110100010100100110001000010111100100001000111100111110010101012111221222212211122121112112112221111211222212122112211221112212211122211111111111", "positions_angstrom": [[8.099, 2.733, 9.766], [5.072, 6.774, 6.576], [5.298, 6.671, 10.15], [7.42, 4.211, 11.538], [2.406, 8.28, 11.291], [7.881, 7.636, 6.239], [1.552, 8.604, 6.581], [7.603, 8.028, 10.732], [4.269, 5.452, 9.9], [4.148, 9.952, 6.414], [9.81, 9.458, 13.012], [3.1, 5.75, 10.967], [2.979, 3.093, 6.483], [7.405, 4.468, 14.454], [3.766, 5.393, 8.306], [9.77, 1.144, 8.67], [4.413, 2.364, 6.715], [5.628, 7.44, 13.805], [8.202, 1.289, 9.074], [5.044, 4.077, 10.286], [1.189, 4.68, 8.065], [5.832, 3.13, 6.407], [0.391, 10.649, 12.998], [2.469, 7.542, 7.446], [9.342, 5.638, 5.518], [3.007, 6.97, 12.11], [4.761, 0.604, 11.743], [9.357, 4.074, 5.964], [6.7, 7.83, 8.43], [0.802, 9.751, 7.445], [0.767, 6.878, 9.917], [0.252, 5.694, 8.926], [4.373, 0.968, 5.866], [9.897, 6.681, 7.926], [2.63, 5.498, 5.983], [7.568, 5.609, 9.434], [3.447, 0.871, 8.868], [8.37, 10.026, 12.352], [0.629, 9.729, 9.967], [5.744, 1.941, 11.608], [1.98, 6.565, 13.242], [7.42, 2.819, 6.686], [1.883, 1.278, 8.684], [3.396, 10.389, 16.391], [0.444, 3.66, 5.876], [4.423, 2.023, 8.303], [1.805, 4.212, 6.608], [0.62, 0.262, 8.684], [5.833, 9.871, 11.523], [3.784, 10.035, 8.006], [9.432, 7.019, 6.385], [6.34, 7.835, 6.853], [7.094, 7.242, 13.211], [9.857, 4.68, 9.931], [6.813, 7.004, 9.773], [4.45, 7.39, 12.676], [8.34, 2.939, 5.278], [7.462, 1.465, 7.62], [5.351, 6.083, 14.734], [3.737, 0.684, 10.432], [5.861, 3.547, 11.611], [8.254, 4.31, 10.109], [5.802, 4.54, 14.387], [3.541, 6.37, 7.031], [8.438, 3.956, 7.362], [7.711, 0.018, 9.862], [2.795, 9.296, 5.708], [7.362, 9.58, 11.163], [5.598, 9.187, 6.288], [10.289, 8.249, 11.972], [0.24, 7.899, 5.842], [0.891, 8.289, 10.756], [7.774, 3.506, 20.371], [7.062, 1.727, 14.981], [10.041, 5.255, 17.025], [8.757, 6.953, 16.461], [7.774, 10.507, 20.372], [3.936, 1.752, 20.868], [1.275, 8.715, 15.074], [1.27, 7.001, 21.964], [7.818, 1.754, 22.328], [10.302, 7.003, 20.57], [10.301, 3.503, 20.572], [7.135, 3.056, 16.457], [2.565, 5.252, 22.34], [1.271, 3.501, 21.964], [3.623, 7.221, 16.288], [5.486, 8.735, 14.755], [6.694, 1.807, 17.841], [7.818, 5.254, 22.327], [6.525, 3.501, 21.958], [0.772, 6.987, 17.007], [9.188, 5.252, 20.856], [1.948, 6.757, 15.32], [4.856, 5.597, 16.92], [7.705, 10.67, 18.295], [0.124, 1.752, 22.384], [2.214, 2.504, 13.312], [3.817, 9.073, 18.662], [5.378, 1.751, 22.389], [9.149, 1.513, 18.756], [1.108, 1.822, 15.549], [1.271, 10.501, 21.964], [0.124, 5.253, 22.386], [2.524, 7.005, 20.382], [6.778, 5.029, 17.356], [1.322, 3.671, 14.731], [9.115, 5.471, 18.729], [2.535, 10.62, 18.27], [10.3, 10.502, 20.573], [8.953, 10.579, 16.51], [3.754, 1.78, 18.646], [5.049, 10.502, 20.576], [6.524, 7.001, 21.957], [2.565, 1.755, 22.341], [5.377, 8.751, 22.389], [4.694, 8.864, 16.86], [9.188, 1.752, 20.856], [6.469, 9.765, 16.955], [2.523, 3.506, 20.381], [7.775, 7.006, 20.371], [7.675, 6.862, 18.217], [3.841, 4.947, 18.479], [2.566, 8.754, 22.338], [3.937, 8.752, 20.867], [8.713, 8.691, 18.537], [10.178, 8.67, 16.464], [5.378, 5.252, 22.389], [7.817, 8.753, 22.326], [1.269, 1.792, 18.474], [10.297, 1.597, 17.147], [2.565, 3.36, 18.401], [0.123, 8.751, 22.386], [5.049, 3.502, 20.576], [5.762, 7.27, 17.696], [6.525, 10.501, 21.958], [9.188, 8.752, 20.856], [0.761, 10.056, 17.44], [10.395, 3.764, 13.08], [2.8, 4.853, 15.302], [5.049, 7.001, 20.575], [3.936, 5.251, 20.868], [2.523, 10.508, 20.382], [5.236, 3.792, 15.707], [7.294, 10.192, 14.969], [2.292, 0.249, 14.495], [0.736, 2.256, 11.838], [5.199, 4.152, 12.937], [8.939, 5.831, 13.534], [1.134, 4.045, 17.148], [3.935, 0.36, 13.049], [9.271, 8.908, 14.433], [0.183, 5.471, 15.01], [9.193, 3.333, 16.525]]}, "notes_on_the_results": {"known_limit": "Where our DFT code holds a lanthanide's 4f shell in the core, it uses pslibrary's PAW files with an added f projector. That projector was set by agreement with VASP, so a repeat in VASP isn't wholly independent. "}, "run_times": ["melt and quench of 2 cells with the learned potential PET-MAD, 64 runs (154 atoms): 1,974 to 5,751 s each on 4 vCPUs (AMD EPYC, Intel Xeon).", "r²SCAN relaxation in our DFT code, 128 runs (154 atoms): 101 to 719 s each on 16 vCPUs (AMD EPYC, Intel Xeon).", "HSE06 single point in our DFT code, 4 runs (154 atoms): 476 to 935 s each on 16 vCPUs (AMD EPYC, Intel Xeon)."]}